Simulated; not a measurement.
{"step": "HCOOH* → HCO* + OH*", "covered_by": "Me-amd*, 5 in the cell, or 3.1 a nm²", "abbreviations": {"Me-amd": "N,N'-dimethylacetamidinate, C4H9N2"}, "face": "Ru(0001)", "about": "Part of a network of reactions for the thermal atomic layer deposition of Ru on itself. The slab was cut from the crystal at rev-vdW-DF2's lattice (a = 2.711, c = 4.276 Å), and is 6.4 Å thick, with its lowest 50% of atoms held. In rev-vdW-DF2's tests of this slab with Cl, CO and an adatom, a finer k-mesh than the energies' moved an energy of adsorption by up to 0.01 eV (0.5%), a wider cell (where the site was the same) by 0.01 eV (0.6%), and more held layers by 0.07 eV (3.3%), where the percentages are of those energies' mean size.", "method": "Plane-wave PAW DFT in our DFT code. rev-vdW-DF2 made the structures and vibrations, from starts that learned potentials proposed, and r²SCAN+rVV10, optB88-vdW and RPBE are single points on those structures. optB88-vdW is close kin to rev-vdW-DF2, so their agreement shows little. RPBE has no dispersion, so it binds large fragments too weakly, to the slab and to each other. A star marks what is adsorbed. Energies are electronic, with no zero-point energy unless they say so. PET-MAD ran with D3 dispersion. The slab is Ru100, with its lowest 50 atoms held, in a cell of 1.59 nm² by 25 Å, with a dipole correction. Its k-mesh is 2×2 shifted for structures and 3×3 shifted for energies, which are extrapolated from a Gaussian smearing of 0.2 eV. Each energy had a search for lower electronic states. rev-vdW-DF2's also tested for a magnet, and the other methods have spin only where it found one. In a bond or a structure the slab's atoms are marked (s) and the layer's (l), and z is from the slab's highest atom under the layer alone. Atoms count as bonded within 1.22 times the sum of their covalent radii plus 0.1 Å, and hollows of different stacking aren't told apart. Wavenumbers are with the slab held still, so by the reduced mass the stretch of a bond to one of its atoms is too low, by up to about half where that atom is much the lighter. The layer is held still too, so the stretch of a heavy atom's bond to one of its light atoms can be several times too low. The layer's copies are spectators, and whatever the equation names is added to them. Every structure has that same count, which stay whole on the slab but are arranged anew, and its energy is taken against the layer alone, as its own search arranged it, which needn't be the lowest way. What is added can squeeze the spectators into the rest of a small cell, which can cost more than on a wide face at this coverage. Only a metal atom that is added, bare or in a complex, may bond to spectators, and not if one of its ligands is their like. Any other bond to one counts as another species, and so as another step. Whether such a layer would form, or last at a process's temperature, isn't tested here. Each reactant and product is at its lowest found, in a cell of its own with the whole layer.", "the_layer_alone_in_rev-vdW-DF2": {"copies_by_their_bonds": {"N to 1 Ru (×2)": 3, "N to 1 Ru; N to 2 Ru": 2}}, "search": "The learned potential PET-MAD began 18 scans and 40 guesses with the bonds half made, tried tops in 64 further arrangements of the spectators, and refined the lowest. DFT tried 3 of its lowest paths, and a lower one may exist. Moves between sites, of the spectators too, are taken to be faster than the step.", "known_errors": ["Against 15 barriers of small molecules on Ru, Rh, Ir and NiAl, derived from measurements (three are those of functionals that match molecular beams, one of them RPBE), the mean absolute error was 0.41 eV (46% of the mean size) in rev-vdW-DF2, 0.50 (55%) in r²SCAN+rVV10, 0.35 (39%) in optB88-vdW and 0.16 (18%) in RPBE. On average rev-vdW-DF2 put the 7 from the gas 0.56 eV (77%) too low, the 5 splittings on the surface 0.29 eV (31%) too low and the 3 recombinations 0.28 eV (22%) too high. In rev-vdW-DF2, 29 differences between them of over 0.2 eV (0.87 on average) were 58% off, and 86% had the right sign. So rev-vdW-DF2 missed our pass mark (0.2 eV and 25%, with differences under 50% off and 85% right in sign). RPBE met it. Trends between faces are barely tested. No measured case had a halogen, a precursor or a large ligand, or was on Mo or a silicide.", "That check is of clean faces. Among spectators only two values were checked, water's binding among O on Ru and CO's barrier to burning among O on Rh (with 0.44 of a layer, against the measured 0.5), and the mean absolute error was 0.18 eV (20% of the mean size) in rev-vdW-DF2, 0.33 (37%) in r²SCAN+rVV10, 0.18 (21%) in optB88-vdW and 0.27 (30%) in RPBE. These are too few for a pass.", "A lower arrangement may exist. A fragment that is no step's reactant has seldom had such a start.", "Of 161 random states and tops on covered faces, a search twice as long from another seed found one lower by over 0.1 eV for 29 (18%), by 1.12 eV at most, and only a higher one for 25. It found one for 1 of the 2 that had none.", "In 14 random cases with no spin in the narrower cells, VASP's r²SCAN+rVV10 gave the saddles' heights over their two ends within 0.008 eV of this program's on average (1.0% of their mean size), and 0.04 eV at worst."], "outcome": "The top is a saddle that was converged on DFT's forces, with a negative curvature along its mode. DFT relaxations from its two sides gave the structures before and after it. Those could stop at 0.05 eV/Å, so either may be a shelf and no true minimum.", "top_above_the_reactants_eV": {"covered": {"rev-vdW-DF2": 0.48, "r²SCAN+rVV10": 0.28, "optB88-vdW": 0.53, "RPBE": 1.18, "range": "0.90 eV, 146% of their mean size (0.25 eV without RPBE)"}, "clean": {"rev-vdW-DF2": 0.26, "r²SCAN+rVV10": 0.23, "optB88-vdW": 0.25, "RPBE": 0.57}}, "top_above_the_free_molecule_eV": {"covered": {"rev-vdW-DF2": 0.01, "r²SCAN+rVV10": -0.3, "optB88-vdW": -0.04, "RPBE": 1.7, "range": "2.00 eV, 390% of their mean size (0.31 eV without RPBE)", "signs": "differ, but only by RPBE's"}, "clean": {"rev-vdW-DF2": -0.58, "r²SCAN+rVV10": -0.79, "optB88-vdW": -0.61, "RPBE": 0.38}}, "top_above_the_products_eV": {"covered": {"rev-vdW-DF2": 1.07, "r²SCAN+rVV10": 1.19, "optB88-vdW": 0.98, "RPBE": 0.86, "range": "0.33 eV, 32% of their mean size (0.21 eV without RPBE)"}, "clean": {"rev-vdW-DF2": 0.77, "r²SCAN+rVV10": 0.88, "optB88-vdW": 0.71, "RPBE": 0.62}}, "reaction_energy_eV": {"covered": {"rev-vdW-DF2": -0.59, "r²SCAN+rVV10": -0.91, "optB88-vdW": -0.44, "RPBE": 0.32, "range": "1.23 eV, 218% of their mean size (0.47 eV without RPBE)", "signs": "differ, but only by RPBE's"}, "clean": {"rev-vdW-DF2": -0.51, "r²SCAN+rVV10": -0.65, "optB88-vdW": -0.46, "RPBE": -0.05}}, "rise_of_the_top_from_the_clean_face_eV": {"rev-vdW-DF2": 0.59, "r²SCAN+rVV10": 0.49, "optB88-vdW": 0.56, "RPBE": 1.32, "range": "0.83 eV, 112% of their mean size (0.10 eV without RPBE)", "signs": "agree"}, "rates": {"about": "By transition-state theory, at kT/h over the highest in free energy of the top and the two sides, with no tunnelling, diffusion or count of equivalent paths. Where two fragments meet, a constant is per site, and is to be multiplied by both coverages. The adsorbate's atoms vibrate harmonically on a rigid slab, with imaginary modes and those under 50 cm⁻¹ raised to that, which understates the entropy of what is loosely bound. They leave out the layer's own vibrations and the entropy of its arrangements.", "°C": [200, 300, 400], "forward": {"rev-vdW-DF2_zero_point_change_to_the_top_eV": -0.04, "rev-vdW-DF2_prefactor_over_the_top_at_300_°C_per_s": "2.0e+11", "log10_rate_constant_per_s": {"rev-vdW-DF2": [6.6, 7.4, 8.0], "r²SCAN+rVV10": [8.7, 9.1, 9.5], "optB88-vdW": [6.0, 6.9, 7.6], "RPBE": [-0.8, 1.3, 2.8], "range": [9.5, 7.8, 6.7], "range_without_RPBE": [2.7, 2.2, 1.9]}}, "backward": {"rev-vdW-DF2_zero_point_change_to_the_top_eV": 0.02, "rev-vdW-DF2_prefactor_over_the_top_at_300_°C_per_s": "2.7e+12", "log10_rate_constant_per_s": {"rev-vdW-DF2": [0.8, 2.8, 4.3], "r²SCAN+rVV10": [-0.5, 1.8, 3.4], "optB88-vdW": [1.8, 3.6, 5.0], "RPBE": [3.0, 4.7, 5.8], "range": [3.5, 2.9, 2.4], "range_without_RPBE": [2.3, 1.8, 1.6]}}, "from_the_gas": {"about": "Of an ideal gas that is trapped at every collision, and then either leaves or takes this step, on 15 sites a nm². It assumes a free way to where the path begins, which may be a ready hole in the layer, so the real chance may be orders of magnitude lower.", "collisions_per_site_and_s_at_10_Pa": [12000.0, 11000.0, 10000.0], "log10_chance_per_collision_if_the_way_in_is_free": {"rev-vdW-DF2": [-5.1, -5.0, -4.9], "r²SCAN+rVV10": [-1.8, -2.3, -2.6], "optB88-vdW": [-4.5, -4.5, -4.5], "RPBE": [-23.1, -19.8, -17.5], "range": [21.3, 17.5, 14.9], "range_without_RPBE": [3.3, 2.7, 2.3]}}}, "in_rev-vdW-DF2": {"apart": {"HCOOH*": "no bond to the slab", "HCO*": "C to 1 Ru; O to 1 Ru", "OH*": "O to 2 Ru"}, "along_the_path": {"before": {"eV_against_the_top_on_the_structures_mesh": -0.37, "parting_C2–O4_Å": 1.49, "bonded": "O to 1 Ru (×2); C to 1 Ru"}, "top": {"eV_against_the_top_on_the_structures_mesh": 0.0, "parting_C2–O4_Å": 2.04, "bonded": "O to 1 Ru (×2); C to 1 Ru"}, "after": {"eV_against_the_top_on_the_structures_mesh": -0.94, "parting_C2–O4_Å": 2.69, "bonded": "O to 1 Ru; C to 3 Ru; O to 2 Ru"}}, "at_the_top": {"bonds_to_the_slab_Å": {"O1–Ru(s)": [2.15], "C2–Ru(s)": [2.07], "O4–Ru(s)": [2.07]}, "own_bonds_Å": {"O1–C2": 1.27, "C2–H3": 1.11, "O4–H5": 0.98}, "bader_charge_e": -0.85, "bader_charges_e": {"O1": -1.11, "C2": 0.72, "H3": 0.02, "O4": -1.02, "H5": 0.54}, "work_function_eV": {"the_layer_alone": 2.63, "with_it": 2.64}, "wavenumbers_cm-1": "202i 183 239 258 345 398 409 499 525 770 968 1215 1361 2836 3530", "to_the_nearest_spectators_Å": ["H5–N(l) 1.94", "O4–H(l) 2.31", "C2–C(l) 2.71"], "structure_Å": "O1 0.00 0.00 2.01; C2 1.24 0.25 1.88; H3 1.83 0.30 2.81; O4 1.47 2.27 1.89; H5 0.67 2.72 2.24; Ru(s) -0.49 -0.29 -0.06; Ru(s) 2.23 -0.31 0.15; Ru(s) 0.98 2.08 -0.11; N(l) -0.54 4.22 2.09; H(l) 3.36 2.72 3.14; C(l) 2.11 -2.20 2.65"}}, "notes": ["HCOOH* is bound differently on the clean face (O to 1 Ru), so the two faces' values are of unlike states.", "Some of the clean face's values are from a cell of another width.", "In RPBE the reactant lies above the free molecule at this structure, so barriers and rates from that state mean little there."], "doubts": ["The barrier to getting through the layer from the gas has no estimate here, and may be what limits this step.", "Some of these results are doubtful; see the notes after them."], "notes_on_the_results": {"doubts": ["In rev-vdW-DF2 3 of 4 starts of HCO* didn't stay as they were. The lowest of those became CO* + H*, 1.18 eV below the given state, which may be short-lived.", "In rev-vdW-DF2 2 of 5 starts of HCO* on the clean face didn't stay as they were. The lowest of those became CO* + H*, 1.00 eV below the given state, which may be short-lived."]}, "run_times": ["a search for a fragment's layers with the learned potential PET-MAD (220 atoms): 5,787 s on 16 vCPUs (AMD EPYC).", "anneals by molecular dynamics, and relaxations with a learned potential, and not DFT (175 atoms): 136 s on one shared H100.", "relaxations with a learned potential, and not DFT (175 atoms): 3 s on one shared H100.", "rev-vdW-DF2 relaxation of a slab in our DFT code, 4 runs (175 atoms): 212 to 501 s each on 16 vCPUs (AMD EPYC).", "rev-vdW-DF2 single point on a slab in our DFT code, with a search for lower electronic states, 3 runs (175 to 180 atoms): 58 to 3,212 s each on 16 vCPUs (AMD EPYC, Intel Xeon).", "a search for a fragment's poses with the learned potential PET-MAD (105 atoms): 618 s on 16 vCPUs (AMD EPYC).", "a search for a step's saddles with the learned potential PET-MAD, 2 runs (105 to 180 atoms): 1,603 to 4,736 s each on 16 vCPUs (AMD EPYC).", "a search for a fragment's poses among spectators with the learned potential PET-MAD (180 atoms): 1,009 s on 16 vCPUs (Intel Xeon).", "rev-vdW-DF2 search for a saddle and its ends in our DFT code, with the learned potential PET-MAD choosing the steps (180 atoms): 3,110 s on 16 vCPUs (Intel Xeon).", "r²SCAN+rVV10 single point on a slab in our DFT code, with a search for lower electronic states, 2 runs (175 to 180 atoms): 311 to 449 s each on 16 vCPUs (AMD EPYC).", "optB88-vdW single point on a slab in our DFT code, with a search for lower electronic states, 2 runs (175 to 180 atoms): 117 to 170 s each on 16 vCPUs (AMD EPYC, Intel Xeon).", "RPBE single point on a slab in our DFT code, with a search for lower electronic states, 2 runs (175 to 180 atoms): 86 to 148 s each on 16 vCPUs (AMD EPYC, Intel Xeon).", "rev-vdW-DF2 force constants of an adsorbate by finite differences in our DFT code (180 atoms): 1,067 s on 16 vCPUs (AMD EPYC)."]}